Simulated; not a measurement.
{"formula": "KPuSn2Cl8", "space_group": "P-1", "property": "Bader charges", "method": {"name": "r²SCAN+U (U = 1 eV on Pu), with Bader's analysis of the density", "program": "our DFT code", "known_error": "In our tests on over 100 crystals, our DFT code's and VASP's mean charges of an element differed by 0.01 e in the median, and by about 0.3 e at most, in perchlorates, where our DFT code's match a calculation with all the electrons."}, "notes": ["A Bader charge is not an oxidation state: in a salt it's usually smaller, and in an alloy it also counts how the atoms share the space.", "Our own script averages the atoms' charges, and gives any maximum of the density on a bond between two like atoms of a non-metal or metalloid to those atoms.", "The values leave out spin–orbit coupling.", "The remaining notes are on the crystal's structure and ground state.", "With spin–orbit coupling a gap in r²SCAN+U is usually too narrow, so it needn't be nearer the real one than the gap without.", "r²SCAN+U can choose the wrong magnetic order, or give one to a crystal that really has none."], "caution": "The crystal's structure or ground state is in some doubt; see the notes after the results.", "values": {"mean_charges_e": {"K": 0.88, "Pu": 2.08, "Sn": 1.35, "Cl": -0.71}, "mean_basin_volumes_Å3": {"K": 21.6, "Pu": 20.9, "Sn": 25.7, "Cl": 34.7}}, "structure": {"cell": {"a": 6.201, "b": 6.797, "c": 9.148, "alpha": 87.06, "beta": 88.55, "gamma": 89.04}, "sites": [["K", "1a", 0, 0, 0], ["Pu", "1b", 0, 0, 0.5], ["Sn", "2i", 0.5109, 0.4923, 0.2459], ["Cl", "2i", 0.2149, 0.8148, 0.2789], ["Cl", "2i", 0.2508, 0.3297, 0.4564], ["Cl", "2i", 0.2666, 0.877, 0.7225], ["Cl", "2i", 0.2698, 0.3654, 0.0552]], "relaxed_in": "r²SCAN+U (U = 1 eV on Pu)", "starting_structure": "a calculated one from the Alexandria database"}, "ground_state": {"method": "r²SCAN+U", "program": "our DFT code", "energy_above_hull_meV_per_atom": 41, "magnetic_order": "ferromagnetic", "kind_of_order_is_decided_in_this_method": false}, "notes_on_the_results": {"notes": ["The basins leave out 3% of the cell, where the density is under 0.001 electrons per bohr³.", "The remaining notes are on the crystal's structure and ground state.", "The ground state's moments on plutonium are the spins alone, without the orbital moments that spin–orbit coupling brings. The real moments on plutonium, and their order, may be quite different, or they may vanish.", "The magnetic order is undecided, since the lowest states are too close to rank with confidence."]}, "run_times": {"this_property": ["Our DFT code, r²SCAN+U single point with Bader charges (12 atoms, 96 k-points, spin-polarised): 57 s on 16 vCPUs (Intel Xeon)."]}}